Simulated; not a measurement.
{"formula": "CdGeP2", "space_group": "I-42d", "property": "point defect", "of": {"defect": "P vacancy"}, "method": {"name": "r²SCAN supercell at one k-point, searched from several starting structures in PBEsol, corrected for its size, and set against HSE06's band edges", "program": "VASP 6.6.1, with our DFT code for the band edges and the permittivity, and pydefect 0.10.1 for the correction", "known_error": "Seven anion vacancies' levels were 0.6 eV from measured ones on average; formation energies were 0.5 eV off for Schottky and Frenkel pairs, nearly all in halides, and a like calculation of neutral oxygen vacancies was 0.8 eV off."}, "notes": ["Charges from +3 to −3 were calculated, in a supercell of 48 atoms whose images lie 10.6 Å apart. There, at one mean-value k-point, away from Γ, VASP relaxed 20 defect structures with PBEsol, and then, with r²SCAN, the best at each charge that the defect held. A relaxation stops, often at its first step in the second functional, once it is predicted to gain under 4 meV more in the first or 8 meV in the second, and that gain is counted. One that runs out of steps may have up to 50 meV left. The size correction (after Kumagai and Oba) uses a static permittivity of 13.2 to 13.3 by axis.", "The remaining notes are on the crystal's structure and ground state.", "The gap in r²SCAN is typically 20 to 30% too narrow, by our tests."], "caution": "Some of these results are doubtful; see the notes after them.", "values": {"host_band_gap_eV": 1.67, "stable_charges": [1, 0, -1], "transition_levels": [{"charges": "+1/0", "above_valence_band_eV": 0.49, "below_conduction_band_eV": 1.18}, {"charges": "0/-1", "above_valence_band_eV": 0.71, "below_conduction_band_eV": 0.96}], "formation_energy_with_fermi_level_at_valence_band_top_eV": {"+3": 1.51, "+2": 1.42, "+1": 1.23, "0": 1.72, "-1": 2.43, "-2": 4.16, "-3": 5.97}, "formation_energy_with_fermi_level_in_mid_gap_eV": 1.59, "growth_for_these_energies": {"favours_the_defect": "most", "chemical_potentials_from_elements_at_0_K_eV": {"P": -0.32}, "in_equilibrium_with": ["elemental Ge", "solid Cd₃P₂ from the Materials Project"]}, "opposite_growth": {"chemical_potentials_from_elements_at_0_K_eV": {"P": -0.03}, "in_equilibrium_with": ["solid CdP₄ from the Materials Project", "solid GeP from the Materials Project"], "adds_to_formation_energy_eV": 0.3}, "unpaired_electrons": {"+1": 0, "0": 1, "-1": 0}, "capture_of_a_carrier": {"charge_before": 0, "captures": "electron", "zero_phonon_line_eV": 0.96, "relaxation_energy_eV": 0.31, "mean_phonon_energy_meV": 21, "huang_rhys_factor": null, "classical_barrier_to_nonradiative_capture_eV": 0.33, "emission_peak_if_radiative_eV": 0.65, "emission_width_at_300_K_eV": 0.31}}, "structure": {"cell": {"a": 5.76, "c": 10.828}, "sites": [["Cd", "4a", 0, 0, 0], ["Ge", "4b", 0, 0, 0.5], ["P", "8d", 0.2834, 0.25, 0.125]], "relaxed_in": "r²SCAN", "starting_structure": "a measured one from the Crystallography Open Database"}, "ground_state": {"method": "r²SCAN", "program": "our DFT code", "energy_above_hull_meV_per_atom": 0, "magnetic_order": "none"}, "notes_on_the_results": {"notes": ["Aligned by the mean electrostatic potential, HSE06's valence-band top lies 0.26 eV below r²SCAN's, and its conduction-band bottom 0.15 eV above r²SCAN's, whose gap is 1.26 eV with the supercell's settings. Unless it is said below, a deep level stays put while those edges move, so its depth changes by that edge's shift.", "At a charge of +1, its 2 nearest Ge (at first 2.34 Å away) move about 0.15 Å inwards, and its 2 nearest Cd (at first 2.56 Å away) move about 0.3 Å outwards. At a charge of 0, with one unpaired electron and 60% of the atoms' spin on two Ge and two P, its 2 nearest Ge (at first 2.34 Å away) move about 0.25 Å inwards, and its 2 nearest Cd (at first 2.56 Å away) move about 0.25 Å outwards. At a charge of −1, its 2 nearest Ge (at first 2.34 Å away) move about 0.2 Å inwards, and its 2 nearest Cd (at first 2.56 Å away) move by up to 0.3 Å outwards and 0.8 Å inwards.", "At a charge of −3 it or the atoms near it can rearrange, but the best such structure that was found misses being stable by 0.20 eV where it comes nearest: its 2 nearest Ge (at first 2.34 Å away) move about 0.3 Å inwards, and its 2 nearest Cd (at first 2.56 Å away) move about 0.55 Å inwards.", "At a charge of 0 the defect can capture an electron from the conduction-band bottom, which frees 0.96 eV. The atoms then move, by 11.9 amu^½ Å in mass-weighted distance, and give 0.31 eV to phonons, so the emission peaks at 0.65 eV. Of that relaxation, 0.05 eV is the correction for the cell's size, mostly for the ions' polarisation beyond it. The motion and its forces are only those within the cell. By the forces that set off that motion, the phonons' mean energy is 21 meV, and so the Huang–Rhys factor is 15. That makes the band 0.19 eV wide at half its height in the cold, and 0.31 eV at 300 K. The two states' parabolas cross 0.33 eV up, which is the classical barrier to capture without light. Any error in HSE06's gap passes into these energies. Stiff modes rule the phonons' mean energy, and far softer ones the atoms' motion, so that Huang–Rhys factor can't be trusted. In our tests in GaN, this method's emission peaks were 0.15 to 0.9 eV too low.", "The size correction reaches 1.6 eV, so the energy at a charge of −3 is less sure. The charge 0 is stable by only 0.11 eV, which is within this method's error, so it may not be stable at all."]}, "run_times": {"this_property": ["Our DFT code, r²SCAN single point (8 atoms, 75 k-points): 7 s on 4 vCPUs (Intel Xeon).", "Our DFT code, HSE06 single point with band energies (8 atoms, 75 k-points, bands at 3 k-points): 31 s on 16 vCPUs (AMD EPYC).", "Our DFT code, r²SCAN single point with band energies (8 atoms, 5×5×5 k-mesh, bands at 4 k-points): 11 s on 4 vCPUs (Intel Xeon).", "Our DFT code, r²SCAN DFPT Γ-point phonons, permittivity and Born charges with their ground state (8 atoms, 147 k-points, 256-point k-mesh for the field's response in a reduced basis): 2.2 min on 16 vCPUs (AMD EPYC).", "Our DFT code, r²SCAN DFPT permittivity and Born charges with their ground state (8 atoms, 600 k-points, 1,152-point non-uniform k-mesh for the field's response in a reduced basis): 15 min on 16 vCPUs (Intel Xeon).", "pydefect, finite-size charge corrections, 25 runs: 2 to 3 s each on 4 vCPUs (Intel Xeon), summing to 52 s.", "Its runs, timed or not, include those on the perfect crystal, and any on an element, but not those behind its hull of competing phases."]}}